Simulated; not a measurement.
{"series": "Guests making the same hops into vacancies of amorphous W₃₆Si₁₄N₅₀, in which only the guest changes", "guest": "Si", "host": "amorphous W₃₆Si₁₄N₅₀", "what": "One Si atom on a site of W, hopping into a vacancy of that site's element beside it. A real glass needn't diffuse by vacancies, which can close up, above all when it's warm.", "method": "Plane-wave PAW DFT in our DFT code, in neutral cells at the host's own lattice, with a Gaussian smearing of 0.1 eV and no vibrational terms. r²SCAN relaxed the atoms to about 0.025 eV/Å, and ran climbing-image elastic bands to 0.06, at the one k-point (¼, ¼, ¼) and without the program's default test that a top has only one unstable direction. Its energies are single points with a search for lower electronic states, on a shifted 2×2×2 mesh, with a smooth cutoff centred on 510 eV, and are extrapolated to no smearing. PBEsol and RPBE have the same structures, scaled to the host's volume in that functional, with no relaxation or search of their own, so a very low barrier can come out negative. They start from r²SCAN's state, or for a foreign guest from V to Ni afresh, with a moment on it.", "search": "The learned potential PET-MAD-S 1.6 tried 24 random vacancies, each with up to three of its nearest like atoms. 24 stayed open at both ends of a hop with a barrier, and each took its easiest such hop. r²SCAN ran 12 of them for the host's own atom, and these are among those that it confirmed. So they aren't a fair sample of all its sites, and probably favour that atom over a guest. A guest starts from that atom's band. The potential also relaxed three bowed paths for it, and r²SCAN ran the lowest that went another way, if that was about as low. Other neighbours' hops, and the vacancy's way back round the guest, weren't tried.", "definitions": "The substitution energy is that of exchanging a host atom for the guest, with both elements as reservoirs. It and the binding count from any lower state to which the host relaxed once its atom was put back (host_settled_by_eV). A vacancy's formation energy is against its own element too. The binding is positive where the guest makes the vacancy cheaper to form. The barrier is the path's top over its start. The activation over the host's own atom is the guest's barrier, less that atom's on the same hop and less the binding. An element's reference is its crystal, relaxed in each functional: diamond-type Si; body-centred cubic W. A rate is (kT/h) exp(−barrier/kT), with that prefactor assumed, for a guest that is already at the start. It ignores the hop back, and so is no rate of diffusion. Neighbours lie within 0.45 Å of the sum of the two covalent radii. Charges and volumes are Bader's, and are null where the program warned of unstable basins at or beside the guest, and for Be, whose charges proved erratic. Moments are Hirshfeld's, and in a host that is otherwise no magnet a small one on the cell alone may be an artefact. atoms_near lists those within 3.6 Å of the guest, by their x, y and z from it in Å. band is at the one k-point, and gives each image's distance of the guest from its start in Å, and its energy in eV. Of the other bands, an unfinished one was usually stopped as too high, so its top is no saddle, and one to no well ends under 0.05 eV below its top. band's_warnings are the program's own codes. estimated_change_at_a_relaxed_volume_eV comes from the pressures and the bulk modulus, and isn't included in any value.", "lab_check": "This sort of host hasn't been checked. In metallic glasses, changes between guests in the main method's mean activation over the host's own atom missed those in measured activation energies of diffusion by 105% of their size.", "known_errors": "Sites differ, and one guest's barriers in one host scatter by a median 60% of their mean. A missed path leaves a barrier too high. Twice as many bowed paths from another seed moved 48 barriers by a mean of 0.000 eV (0.0% of their mean size). Going from the one k-point to the mesh moved 1309 barriers of voids and vacancies by a mean of 0.05 eV (5% of their mean size), and a 3×3×3 mesh then moved 16 voids' barriers by a mean of 0.02 eV (1% of their mean size). VASP's r²SCAN, on the same structures, differed from 23 barriers by a mean of 0.005 eV (0.5% of their mean size). The test of a top's order left 13 voids' barriers unchanged, 12 of them in metallic glasses. Three more, in trial cells of nitrides, gave no comparison, as the repeat found a lower start. No larger cell was tried.", "the_host": {"cells": "3 periodic cells with no surface, chosen from four or five for a low energy and no strong Bragg peak, though so small a cell can be partly ordered or demixed. Learned potentials quenched them from the melt (NEP89, under 1 GPa, at about 100 K/ps; PET-MAD-S 1.6 at about 200 K/ps), with springs to keep hot anions from pairing. The learned PET-MAD-S 1.6 annealed each briefly and kept whichever of 410 or more local disturbances, swaps of unlike atoms among them, lowered it, and r²SCAN relaxed it to about zero stress. Such a glass can still settle further, and a deposited film can be more porous, less pure or crystalline.", "atoms_in_a_cell": {"N": 56, "Si": 16, "W": 40}, "in_r²SCAN_without_spin": {"density_g_cm3": 10.64, "one_cell's_rough_bulk_modulus_GPa": 210, "states_at_the_Fermi_level_per_eV_and_atom": 0.23}}, "over_the_hops": {"on_W_sites": {"substitution_energy_eV": {"count": 4, "mean": {"r²SCAN": -0.28, "PBEsol": -0.28, "RPBE": -0.23}, "r²SCAN's_range": [-0.63, 0.12], "r²SCAN's_standard_error": 0.15, "methods'_agreement_beyond_0.05_eV": {"on_each_member's_sign": {"agree": 3, "disagree": 0, "too_close_to_tell": 1}, "on_each_pair's_order": {"agree": 3, "disagree": 3}}}, "barrier_eV": {"count": 4, "mean": {"r²SCAN": 1.02, "PBEsol": 0.98, "RPBE": 0.94}, "r²SCAN's_range": [0.26, 1.38], "r²SCAN's_standard_error": 0.26, "methods'_agreement_beyond_0.05_eV": {"on_each_member's_sign": {"agree": 4, "disagree": 0}, "on_each_pair's_order": {"agree": 4, "disagree": 1, "too_close_to_tell": 1}}}, "activation_over_the_host's_own_atom_eV": {"count": 3, "mean": {"r²SCAN": -0.68, "PBEsol": -0.63, "RPBE": -0.57}, "r²SCAN's_range": [-0.77, -0.61], "r²SCAN's_standard_error": 0.05, "methods'_agreement_beyond_0.05_eV": {"on_each_member's_sign": {"agree": 3, "disagree": 0}, "on_each_pair's_order": {"agree": 0, "disagree": 3}}}}}, "hops": [{"hop": 1, "cell": 1, "between_sites_of": "W", "barrier_eV": {"r²SCAN": 0.26, "PBEsol": 0.12, "RPBE": 0.2}, "end_over_start_eV": {"r²SCAN": -0.28, "PBEsol": -0.37, "RPBE": -0.13}, "substitution_energy_eV": {"r²SCAN": -0.35, "PBEsol": -0.37, "RPBE": -0.34}, "activation_over_the_host's_own_atom_eV": {"r²SCAN": -0.61, "PBEsol": -0.75, "RPBE": -0.68}, "log10_of_the_hop's_rate_per_s": {"100 °C": {"r²SCAN": 9.4, "PBEsol": 11.3, "RPBE": 10.2, "spread": 1.9}, "400 °C": {"r²SCAN": 11.2, "PBEsol": 12.3, "RPBE": 11.7, "spread": 1.1}}, "in_r²SCAN": {"with_no_vacancy": {"distance_from_the_site_Å": 0.3, "neighbours": {"N": {"count": 2, "shortest_Å": 1.73, "mean_Å": 1.79}, "W": {"count": 4, "shortest_Å": 2.52, "mean_Å": 2.73}}, "charge_e": 1.51, "volume_Å³": 9.9, "moment_μB": 0.0}, "at_the_start": {"neighbours": {"N": {"count": 1, "shortest_Å": 1.77, "mean_Å": 1.77}, "Si": {"count": 1, "shortest_Å": 2.48, "mean_Å": 2.48}, "W": {"count": 3, "shortest_Å": 2.62, "mean_Å": 2.8}}, "charge_e": 0.73, "volume_Å³": 16.3, "moment_μB": 0.0, "cell's_moment_μB": 0.4}, "at_the_top": {"neighbours": {"Si": {"count": 2, "shortest_Å": 2.45, "mean_Å": 2.46}, "W": {"count": 3, "shortest_Å": 2.75, "mean_Å": 2.91}}, "charge_e": 0.22, "volume_Å³": 18.1, "moment_μB": 0.0}, "moving_most_across_the_top": "the guest", "at_the_end": {"neighbours": {"N": {"count": 2, "shortest_Å": 1.81, "mean_Å": 1.84}, "Si": {"count": 1, "shortest_Å": 2.33, "mean_Å": 2.33}, "W": {"count": 3, "shortest_Å": 2.66, "mean_Å": 2.9}}, "charge_e": 1.49, "volume_Å³": 13.1, "moment_μB": 0.0}, "jump_Å": 2.01, "neighbours_left_behind": 3, "other_atoms_that_moved_over_1_Å": [], "band": [[0.0, 0.0], [0.2, 0.21], [0.5, 0.15], [0.9, 0.22], [1.5, -0.12], [1.7, -0.16], [1.8, -0.16], [2.1, 0.1], [2.0, -0.29]], "moved_with_spin": false, "rise_in_the_cell's_pressure_from_start_to_top_GPa": 0.14, "estimated_change_at_a_relaxed_volume_eV": {"barrier": -0.01}}}, {"hop": 2, "cell": 1, "between_sites_of": "W", "doubts": ["Some of these results are doubtful; see the notes after them."], "barrier_eV": {"r²SCAN": 1.38, "PBEsol": 1.54, "RPBE": 1.32}, "end_over_start_eV": {"r²SCAN": 1.36, "PBEsol": 1.54, "RPBE": 1.29}, "substitution_energy_eV": {"r²SCAN": -0.63, "PBEsol": -0.27, "RPBE": -0.52}, "activation_over_the_host's_own_atom_eV": {"PBEsol": -0.69, "RPBE": -0.43}, "log10_of_the_hop's_rate_per_s": {"100 °C": {"r²SCAN": -5.8, "PBEsol": -7.9, "RPBE": -4.9, "spread": 3.0}, "400 °C": {"r²SCAN": 2.8, "PBEsol": 1.6, "RPBE": 3.3, "spread": 1.7}}, "in_r²SCAN": {"with_no_vacancy": {"distance_from_the_site_Å": 0.3, "neighbours": {"N": {"count": 4, "shortest_Å": 1.75, "mean_Å": 1.78}, "W": {"count": 3, "shortest_Å": 2.88, "mean_Å": 3.06}}, "charge_e": 3.12, "volume_Å³": 3.6, "moment_μB": 0.0, "cell's_moment_μB": 0.5}, "at_the_start": {"neighbours": {"N": {"count": 4, "shortest_Å": 1.74, "mean_Å": 1.78}, "W": {"count": 3, "shortest_Å": 3.01, "mean_Å": 3.05}}, "charge_e": 3.12, "volume_Å³": 3.6, "moment_μB": 0.0, "cell's_moment_μB": 0.4}, "at_the_top": {"neighbours": {"N": {"count": 4, "shortest_Å": 1.66, "mean_Å": 1.74}, "W": {"count": 3, "shortest_Å": 2.66, "mean_Å": 2.78}}, "charge_e": 3.15, "volume_Å³": 3.2, "moment_μB": 0.0, "cell's_moment_μB": 0.8, "atoms_near": "N 1.46 -0.77 -0.20; N -0.52 1.33 -0.97; N -1.33 -1.10 -0.34; N 0.04 0.85 1.60; W -1.70 1.96 0.61; W -1.54 -0.18 -2.20; W 2.20 0.41 1.98; N -0.21 -2.55 1.56; W 2.14 -2.16 1.06; W 1.21 -1.47 -2.60; N 0.16 0.10 -3.29; W -1.51 0.40 2.92; W -1.66 -2.90 0.27; N -3.20 0.59 -1.11"}, "moving_most_across_the_top": "N, 1.7 Å from the guest", "at_the_end": {"neighbours": {"N": {"count": 4, "shortest_Å": 1.66, "mean_Å": 1.74}, "W": {"count": 3, "shortest_Å": 2.65, "mean_Å": 2.77}}, "charge_e": 3.15, "volume_Å³": 3.2, "moment_μB": 0.0, "cell's_moment_μB": 0.8}, "jump_Å": 1.92, "neighbours_left_behind": 4, "other_atoms_that_moved_over_1_Å": [], "band": [[0.0, 0.0], [0.5, 0.45], [0.7, 0.35], [0.8, 0.34], [1.2, 0.63], [1.6, 1.15], [1.9, 0.96], [1.8, 1.19], [1.9, 1.24], [1.9], [1.9, 1.38]], "moved_with_spin": false, "rise_in_the_cell's_pressure_from_start_to_top_GPa": 0.4, "estimated_change_at_a_relaxed_volume_eV": {"barrier": 0.01}}, "notes_on_the_results": {"doubts": ["The end lies under 0.05 eV below the top, on the band or in the single points, so the guest may fall straight back."]}}, {"hop": 3, "cell": 2, "between_sites_of": "W", "no_binding": "The guest's places with and without the vacancy are 1.4 Å apart, so the difference between two sites might count as binding.", "doubts": ["At the start, the guest lies over 1 Å from its place in the hop of the host's own atom.", "Some of these results are doubtful; see the notes after them."], "barrier_eV": {"r²SCAN": 1.33, "PBEsol": 0.95, "RPBE": 1.13}, "end_over_start_eV": {"r²SCAN": 0.6, "PBEsol": 0.35, "RPBE": 0.78}, "substitution_energy_eV": {"r²SCAN": 0.12, "PBEsol": -0.03, "RPBE": 0.16}, "log10_of_the_hop's_rate_per_s": {"100 °C": {"r²SCAN": -5.1, "PBEsol": 0.0, "RPBE": -2.3, "spread": 5.1}, "400 °C": {"r²SCAN": 3.2, "PBEsol": 6.0, "RPBE": 4.7, "spread": 2.8}}, "host_settled_by_eV": {"r²SCAN": 0.34}, "in_r²SCAN": {"with_no_vacancy": {"distance_from_the_site_Å": 0.5, "neighbours": {"N": {"count": 3, "shortest_Å": 1.82, "mean_Å": 1.91}, "Si": {"count": 1, "shortest_Å": 2.42, "mean_Å": 2.42}, "W": {"count": 3, "shortest_Å": 2.66, "mean_Å": 2.73}}, "charge_e": null, "moment_μB": 0.0, "cell's_moment_μB": 0.6}, "at_the_start": {"neighbours": {"N": {"count": 2, "shortest_Å": 1.76, "mean_Å": 1.77}, "W": {"count": 2, "shortest_Å": 2.49, "mean_Å": 2.52}}, "charge_e": 1.48, "volume_Å³": 13.0, "moment_μB": 0.0, "atoms_near": "N 1.67 0.51 0.25; N 0.02 -0.27 -1.77; N -2.12 -0.82 -0.46; W -2.13 1.15 0.57; W 1.73 -1.10 1.54; Si -1.66 -0.52 -2.12; Si 0.94 0.76 -2.79; W 3.17 -0.24 -0.88; N 0.28 2.31 -2.53; Si -2.44 -2.43 0.07; N 1.22 -3.08 1.00; Si -0.86 3.35 0.32"}, "at_the_top": {"neighbours": {"N": {"count": 3, "shortest_Å": 1.77, "mean_Å": 2.05}, "Si": {"count": 1, "shortest_Å": 2.5, "mean_Å": 2.5}, "W": {"count": 4, "shortest_Å": 2.68, "mean_Å": 2.94}}, "charge_e": 1.24, "volume_Å³": 12.4, "moment_μB": 0.0, "atoms_near": "N 1.21 -1.20 0.49; N -0.34 -1.36 -1.66; N 1.00 1.10 1.62; Si -1.52 1.96 0.29; W -2.58 -0.50 0.56; W 1.71 2.38 0.28; N -0.03 0.94 -2.85; W 0.01 2.48 -1.73; Si 0.55 -0.67 -2.92; W 2.74 -0.18 1.50; W 2.58 -1.67 -0.90; Si -1.94 -1.89 -2.02; N -2.47 -2.28 -0.34; W 1.43 -2.75 1.63; N 2.07 2.34 -1.77"}, "moving_most_across_the_top": "the guest", "at_the_end": {"neighbours": {"N": {"count": 3, "shortest_Å": 1.76, "mean_Å": 1.83}, "W": {"count": 5, "shortest_Å": 2.62, "mean_Å": 2.88}}, "charge_e": 2.03, "volume_Å³": 8.4, "moment_μB": 0.0}, "jump_Å": 2.66, "neighbours_left_behind": 3, "other_atoms_that_moved_over_1_Å": [], "band": [[0.0, 0.0], [0.9, 0.61], [1.6, 1.33], [1.9, 0.74], [1.9, 0.89], [2.1, 0.56], [2.1, 0.78], [2.4, 0.98], [2.7, 0.68]], "band's_warnings": ["neb_end_point"], "other_bands'_tops_eV": ["1.69"], "moved_with_spin": false, "rise_in_the_cell's_pressure_from_start_to_top_GPa": -0.63, "estimated_change_at_a_relaxed_volume_eV": {"barrier": 0.03}}, "notes_on_the_results": {"doubts": ["The host settled by 0.3 eV around this guest, so its cell is no longer quite the one that other guests met."]}}, {"hop": 4, "cell": 3, "between_sites_of": "W", "barrier_eV": {"r²SCAN": 1.12, "PBEsol": 1.31, "RPBE": 1.1}, "end_over_start_eV": {"r²SCAN": -0.36, "PBEsol": -0.21, "RPBE": -0.16}, "substitution_energy_eV": {"r²SCAN": -0.25, "PBEsol": -0.46, "RPBE": -0.22}, "activation_over_the_host's_own_atom_eV": {"r²SCAN": -0.77, "PBEsol": -0.45, "RPBE": -0.61}, "log10_of_the_hop's_rate_per_s": {"100 °C": {"r²SCAN": -2.2, "PBEsol": -4.8, "RPBE": -1.9, "spread": 2.9}, "400 °C": {"r²SCAN": 4.8, "PBEsol": 3.3, "RPBE": 4.9, "spread": 1.6}}, "host_settled_by_eV": {"r²SCAN": 0.08}, "in_r²SCAN": {"with_no_vacancy": {"distance_from_the_site_Å": 0.5, "neighbours": {"N": {"count": 2, "shortest_Å": 1.75, "mean_Å": 1.81}, "Si": {"count": 1, "shortest_Å": 2.58, "mean_Å": 2.58}, "W": {"count": 5, "shortest_Å": 2.57, "mean_Å": 2.84}}, "charge_e": 1.36, "volume_Å³": 10.8, "moment_μB": 0.0}, "at_the_start": {"neighbours": {"N": {"count": 3, "shortest_Å": 1.73, "mean_Å": 1.74}, "W": {"count": 3, "shortest_Å": 2.82, "mean_Å": 3.04}}, "charge_e": 2.45, "volume_Å³": 6.9, "moment_μB": 0.0, "atoms_near": "N 1.43 -0.95 0.16; N 0.20 1.55 0.77; N -0.17 0.14 -1.75; N -0.15 -1.63 2.02; W -2.19 0.71 -1.63; Si -1.25 2.47 0.71; Si 0.71 -1.02 -2.70; Si 1.74 2.35 0.91; W -1.68 -0.42 2.60; Si -1.20 -2.84 0.54; Si 2.88 -0.96 -0.76; W 1.19 -2.78 0.97; W -3.06 -1.34 -0.10; N -2.42 1.70 1.78; N 2.91 1.29 1.34; N 2.40 -0.77 -2.37"}, "at_the_top": {"neighbours": {"N": {"count": 5, "shortest_Å": 1.71, "mean_Å": 1.9}, "Si": {"count": 1, "shortest_Å": 2.58, "mean_Å": 2.58}, "W": {"count": 1, "shortest_Å": 2.92, "mean_Å": 2.92}}, "charge_e": 3.1, "volume_Å³": 3.9, "moment_μB": 0.0, "cell's_moment_μB": 0.7, "atoms_near": "N 1.00 -1.31 -0.44; N -0.62 1.58 0.34; N -0.97 -1.15 1.10; N 1.77 0.97 0.46; N -0.90 -0.08 -1.95; Si 0.89 2.40 0.31; W 0.20 -2.90 0.35; Si 2.30 -1.17 -1.54; Si -2.09 2.39 0.09; W -2.59 -0.37 2.01; Si -0.11 -1.04 -3.17; Si -2.11 -2.72 -0.30; Si 3.43 0.46 0.29; N 1.61 -0.82 -3.03; W -2.79 0.48 -2.19"}, "moving_most_across_the_top": "the guest", "at_the_end": {"neighbours": {"N": {"count": 5, "shortest_Å": 1.72, "mean_Å": 1.87}, "Si": {"count": 1, "shortest_Å": 2.53, "mean_Å": 2.53}, "W": {"count": 1, "shortest_Å": 2.96, "mean_Å": 2.96}}, "charge_e": 3.14, "volume_Å³": 3.4, "moment_μB": 0.0}, "jump_Å": 2.19, "neighbours_left_behind": 3, "other_atoms_that_moved_over_1_Å": [], "band": [[0.0, 0.0], [0.3, 0.24], [0.6, 0.38], [1.1, 1.03], [1.6, 0.31], [1.9, 0.04], [2.2, -0.29]], "moved_with_spin": false, "rise_in_the_cell's_pressure_from_start_to_top_GPa": 0.63, "estimated_change_at_a_relaxed_volume_eV": {"barrier": 0.03}}}], "run_times": ["r²SCAN relaxations and elastic bands in our DFT code, for a hop into a vacancy, 4 runs (111 atoms): 37 to 59 s each on one H200.", "searches for lower electronic states, and single points in r²SCAN, PBEsol and RPBE, in our DFT code, 6 runs (111 to 112 atoms): 36 to 115 s each on one H200.", "a search for paths on the learned potential PET-MAD-S 1.6, 4 runs (111 atoms): 533 to 733 s each on 4 vCPUs (AMD EPYC).", "r²SCAN relaxations and elastic bands in our DFT code, for a hop into a vacancy, 4 runs (111 atoms): 29 to 122 s each on one H100.", "searches for lower electronic states, and single points in r²SCAN, PBEsol and RPBE, in our DFT code, 11 runs (111 to 112 atoms): 29 to 107 s each on one H100.", "r²SCAN relaxations in our DFT code, of a guest on the host's site, 4 runs (112 atoms): 121 to 266 s each on 8 vCPUs (AMD EPYC).", "r²SCAN relaxation of an element's crystal in our DFT code, 2 runs (1 to 2 atoms): 6 to 9 s each on 8 vCPUs (AMD EPYC).", "PBEsol relaxation of an element's crystal in our DFT code, 2 runs (1 to 2 atoms): 5 to 7 s each on 8 vCPUs (AMD EPYC).", "RPBE relaxation of an element's crystal in our DFT code, 2 runs (1 to 2 atoms): 6 to 8 s each on 8 vCPUs (AMD EPYC)."]}